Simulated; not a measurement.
{"formula": "NbNiCuIn", "space_group": "F-43m", "property": "relaxed structure and formation energy", "method": {"name": "r²SCAN", "program": "dft", "known_error": "On alloys and other crystals with few anions or none in our tests, it missed measured formation enthalpies by 0.05 eV per atom and volumes by 1.5% on average. Its competing phases and elements may have used any of our builds. Put on one zero, their energies agreed within 0.13 meV per atom in nine of ten, but about one magnetic run in fifty ended in another state."}, "notes": ["A learned potential took the relaxation's first steps, and DFT finished it. No distortion of lower symmetry was looked for, except any that an order of spins or orbitals brings, so the crystal may be unstable against one.", "The hull is built from a list of measured and predicted phases of these elements, in the same method. Most of those were relaxed by a learned potential and then loosely by DFT, which in a few left the potential's cell as it was.", "In our tests the cohesive energies of 22 transition metals missed by 0.4 eV per atom on average, and a compound carries its elements' errors in proportion.", "The states at the Fermi level are averaged over about 0.1 eV.", "Our list of phases has no other structure of this formula, so none was compared."], "values": {"formation_energy_eV_per_atom": -0.084, "energy_above_hull_meV_per_atom": 92, "cohesive_energy_eV_per_atom": 4.43, "band_gap_eV": 0.0, "states_at_fermi_level_per_eV_per_atom": 0.54, "unenhanced_sommerfeld_coefficient_mJ_per_K2_per_mol_of_atoms": 1.28, "density_g_per_cm3": 9.22, "volume_Å3_per_atom": 14.86, "magnetic_order": "none", "dimensions_of_bonding": 3, "is_polar": false, "nearest_neighbours_Å": {"Nb–Cu": 2.68, "Nb–Ni": 2.68, "Ni–In": 2.68}, "neighbours": {"Nb": "4 Ni at 2.68 Å, 4 Cu at 2.68 Å and 6 In at 3.10 Å", "Ni": "4 Nb at 2.68 Å, 4 In at 2.68 Å and 6 Cu at 3.10 Å", "Cu": "4 Nb at 2.68 Å, 4 In at 2.68 Å and 6 Ni at 3.10 Å", "In": "4 Ni at 2.68 Å, 4 Cu at 2.68 Å and 6 Nb at 3.10 Å"}, "lowest_mixture_of_other_formulas": [{"formula": "Nb2Ni2In", "space_group": "P4_2/mnm", "share_of_atoms": 0.625, "formation_energy_eV_per_atom": -0.256, "structure_is_by_analogy": true}, {"formula": "Cu7In3", "space_group": "P-1", "share_of_atoms": 0.263, "formation_energy_eV_per_atom": -0.038, "structure_is_from": "the Materials Project"}, {"formula": "Cu10In7", "space_group": "C2/m", "share_of_atoms": 0.112, "formation_energy_eV_per_atom": -0.051, "structure_is_from": "the Materials Project"}], "energy_above_that_mixture_meV_per_atom": 92}, "structure": {"cell": {"a": 6.195}, "sites": [["Nb", "4a", 0, 0, 0], ["Ni", "4c", 0.25, 0.25, 0.25], ["Cu", "4d", 0.75, 0.75, 0.75], ["In", "4b", 0.5, 0.5, 0.5]], "relaxed_in": "r²SCAN", "before_relaxation": {"source": "a calculated one from the Open Quantum Materials Database", "space_group": "F-43m", "cell": {"a": 6.238}, "sites": [["Nb", "4a", 0, 0, 0], ["Ni", "4c", 0.25, 0.25, 0.25], ["Cu", "4d", 0.75, 0.75, 0.75], ["In", "4b", 0.5, 0.5, 0.5]]}}, "notes_on_the_results": {"notes": ["The formation energy is relative to bcc Nb, ferromagnetic fcc Ni, fcc Cu and tetragonal In.", "No lower state came from starting with parallel or opposed spins."]}, "run_times": {"relaxation_and_ground_state": ["The learned potential PET-OMat, first guess at the structure, which DFT may not use (4 atoms): 10 s on 4 vCPUs (AMD EPYC).", "r²SCAN single point, 7 runs: from 6 s (4 atoms, 6×6×6 k-mesh, spin-polarised) to 27 s (8 atoms, 256 k-points, spin-polarised, light settings) on 4 vCPUs (Intel Xeon), summing to 91 s.", "r²SCAN relaxation, 2 runs (4 atoms, 4 steps): 11 s (9×9×9 k-mesh) and 30 s (15×15×15 k-mesh) on 4 vCPUs (Intel Xeon).", "r²SCAN single point with band energies (4 atoms, 9×9×9 k-mesh, bands at 132 k-points): 15 s on 4 vCPUs (Intel Xeon).", "Together these used 10 vCPU-minutes."]}}